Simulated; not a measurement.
{"formula": "Lu2MnSe4", "space_group": "Fd-3m", "property": "electric field gradients and quadrupole couplings", "method": {"name": "r²SCAN+rVV10", "program": "dft", "known_error": "In our tests on 74 crystals, none a known magnet or with a U, 83 quadrupole couplings lay typically 10% from the measured ones, but small ones can be far off, and in four salts with nearly degenerate d orbitals Fe's Mössbauer splittings were mostly 1.6 to 3 times too large."}, "notes": ["The gradients are for atoms at rest. Vzz is the tensor's principal value of largest size. A coupling is the size of eQVzz/h, for the isotope's tabulated quadrupole moment Q (Stone, IAEA, INDC(NDS)-0833, 2021).", "Spin–orbit coupling is left out, which can move the gradients at and beside Lu. In our tests it moved some heavy elements' by next to nothing, and Bi's in Bi₂Se₃ by over half.", "The gradients are those of the magnetic state, whose order, uneven filling of the orbitals or slight distortion can give a site a gradient or an asymmetry that the structure's symmetry forbids. Where it makes a site's atoms differ, the largest is given. An NQR line leaves out the hyperfine field of that order, which would split it.", "The remaining notes are on the crystal's structure and ground state.", "Without a U, the gap in r²SCAN+rVV10 of a compound with moments on an open d shell can be several times too narrow.", "r²SCAN+rVV10 can choose the wrong magnetic order, or give one to a crystal that really has none."], "structure": {"origin_choice": 2, "cell": {"a": 11.35}, "sites": [["Lu", "16c", 0, 0, 0], ["Mn", "8b", 0.375, 0.375, 0.375], ["Se", "32e", 0.2457, 0.2457, 0.2457]], "relaxed_in": "r²SCAN+rVV10", "starting_structure": "a calculated one from the Materials Project"}, "values": {"sites": {"Lu": {"Vzz_1e21_V_per_m2": 2.11, "asymmetry": 0.01, "Vzz_axis": "along ⟨111⟩", "isotope": "175Lu", "quadrupole_coupling_size_MHz": 178, "highest_NQR_line_MHz": 38.1}, "Mn": {"Vzz_1e21_V_per_m2": 0.007, "asymmetry": 0.36, "isotope": "55Mn", "quadrupole_coupling_size_MHz": 0.058, "highest_NQR_line_MHz": 0.017}, "Se": {"Vzz_1e21_V_per_m2": 7.45, "asymmetry": 0.0}}}, "ground_state": {"method": "r²SCAN+rVV10", "program": "dft", "energy_above_hull_meV_per_atom": 9, "magnetic_order": "antiferromagnetic"}, "notes_on_the_results": {"notes": ["Among the atoms of Lu, Vzz lies along 4 different directions."]}, "run_times": {"this_property": ["r²SCAN+rVV10 single point with electric field gradients (28 atoms, 64 k-points, spin-polarised): 66 s on 16 vCPUs (AMD EPYC)."]}}